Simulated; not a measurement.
{"formula": "Bi2S6O21", "space_group": "P-1", "property": "point defect", "of": {"defect": "Cl on O's site", "site": ["O", "2i", 0.2256, 0.703, 0.0254]}, "method": {"name": "r²SCAN supercell at one k-point, searched from several starting structures in PBEsol, relaxed in VASP, given its energies by single points in our DFT code, corrected for its size, and set against HSE06's band edges, with VASP's changes of energy in a larger supercell of 232 atoms", "program": "VASP 6.6.1 for the supercells' structures, with our DFT code for their energies, our DFT code for the band edges and the permittivity, and pydefect 0.10.1 for the correction", "known_error": "Twenty donors' levels were 0.15 eV from measured ones on average, but the seven deeper than 0.1 eV were 0.4 off and the worst 1.4; formation energies were 0.5 eV off for Schottky and Frenkel pairs, nearly all in halides, and a like calculation of neutral oxygen vacancies was 0.8 eV off; those tests had no larger supercell. All those tests but the oxygen vacancies' had VASP's energies for the supercells, and not our DFT code's. The cells weren't relaxed again in our DFT code, which would usually change the energies only slightly."}, "notes": ["Only the nearest neighbours are listed, so longer bonds may be left out. An element's sites are numbered in the order in which the structure lists them. In such a compound of Bi, HSE06's gap may be too wide as well as too narrow, and the levels' depths err with it. The edges' error also passes into the formation energies of charged states, and of those with a shallow or localised carrier.", "The remaining notes are on the crystal's structure and ground state.", "With spin–orbit coupling a gap in r²SCAN is usually too narrow, so it needn't be nearer the real one than the gap without."], "caution": "Some of these results are doubtful; see the notes after them.", "structure": {"cell": {"a": 6.623, "b": 10.239, "c": 11.66, "alpha": 90.78, "beta": 96.42, "gamma": 94.46}, "sites": [["Bi", "2i", 0.0821, 0.0927, 0.2639], ["Bi", "2i", 0.3326, 0.4138, 0.7196], ["S", "2i", 0.0812, 0.8112, 0.4512], ["S", "2i", 0.1413, 0.445, 0.2375], ["S", "2i", 0.172, 0.1672, 0.9297], ["S", "2i", 0.2023, 0.6686, 0.9063], ["S", "2i", 0.4268, 0.0694, 0.7733], ["S", "2i", 0.4586, 0.7022, 0.5398], ["O", "2i", 0.0028, 0.9106, 0.1304], ["O", "2i", 0.0054, 0.5087, 0.6904], ["O", "2i", 0.0236, 0.422, 0.1108], ["O", "2i", 0.0314, 0.8035, 0.569], ["O", "2i", 0.0747, 0.2476, 0.6344], ["O", "2i", 0.16, 0.9409, 0.42], ["O", "2i", 0.1761, 0.7761, 0.8259], ["O", "2i", 0.1834, 0.1666, 0.0529], ["O", "2i", 0.206, 0.2969, 0.8826], ["O", "2i", 0.2148, 0.3203, 0.2734], ["O", "2i", 0.2256, 0.703, 0.0254], ["O", "2i", 0.2433, 0.0081, 0.707], ["O", "2i", 0.2609, 0.7162, 0.442], ["O", "2i", 0.306, 0.5423, 0.2217], ["O", "2i", 0.3455, 0.5789, 0.8708], ["O", "2i", 0.3702, 0.0881, 0.9049], ["O", "2i", 0.3736, 0.6258, 0.6294], ["O", "2i", 0.4087, 0.0141, 0.2096], ["O", "2i", 0.4178, 0.3733, 0.5282], ["O", "2i", 0.4577, 0.1683, 0.426], ["O", "2i", 0.4846, 0.1992, 0.7338]], "relaxed_in": "r²SCAN", "starting_structure": "a calculated one from the Materials Project"}, "values": {"host_band_gap_eV": 5.95, "stable_charges": [1, -1], "transition_levels": [{"charges": "+1/-1", "above_valence_band_eV": 3.14, "below_conduction_band_eV": 2.81}], "formation_energy_with_fermi_level_at_valence_band_top_eV": {"+1": -1.09, "0": 2.68, "-1": 5.18}, "formation_energy_with_fermi_level_in_mid_gap_eV": 1.88, "growth_for_these_energies": {"favours_the_defect": "most", "chemical_potentials_from_elements_at_0_K_eV": {"Cl": -1.2, "O": -1.61}, "in_equilibrium_with": ["Cl₂ gas at 1000 K and 1 bar", "elemental S", "solid Bi₂(SO₄)₃ from the Materials Project"]}}, "ground_state": {"method": "r²SCAN", "program": "our DFT code", "energy_above_hull_meV_per_atom": 0, "magnetic_order": "none"}, "notes_on_the_results": {"notes": ["Charges from +1 to −1 were calculated, in a supercell of 116 atoms whose images lie 11.8 Å apart. There, at one mean-value k-point, away from Γ, VASP relaxed 34 defect structures with PBEsol, and then, with r²SCAN, the best at each charge that the defect held. A relaxation stops, often at its first step in the second functional, once it is predicted to gain under 4 meV more in the first or 8 meV in the second, and that gain is counted. One that runs out of steps may have up to 50 meV left. The size correction (after Kumagai and Oba) uses a static permittivity of 9.9 to 17.2 by axis. Each of three sites of O had its own search through the charges. The numbers here are for the site O11, on which the defect costs least in r²SCAN, to within 0.05 eV, at a charge of −1. Of the 21 sites that O has, only three were calculated.", "Aligned by the mean electrostatic potential, HSE06's valence-band top lies 0.78 eV below r²SCAN's, and its conduction-band bottom 0.32 eV above r²SCAN's, whose gap is 4.86 eV with the supercell's settings. These values leave out spin–orbit coupling, which narrows the ground state's gap by 1.14 eV. Unless it is said below, a deep level stays put while those edges move, so its depth changes by that edge's shift.", "The formation energies and levels are from single points in our DFT code with r²SCAN, at the same k-point, on the structures that VASP relaxed: the perfect cell's and the defect's at charges of +1, 0 and −1. The elements' energies are our DFT code's too, as the chemical potentials are. The structures, the spins, the orbitals that decide which states count and the changes in the larger supercell are VASP's. So are r²SCAN's own gap and band edges above. Any other structure's energy is VASP's, plus the two codes' difference at the nearest of those charges.", "With r²SCAN, VASP also relaxed the states that are stable or nearly so in a larger supercell, of 232 atoms whose images lie 15.4 Å apart, and corrected them likewise. That changed their energies by +0.04 eV at +1, −0.02 eV at 0 and +0.04 eV at −1. The results include those changes, while the structures and any other state's energy are the first cell's. Counting from the valence-band top, the first cell alone gave (+1/−1) at 3.14 eV.", "The level (+1/−1) takes more than one electron at once (negative U), and there the charge 0 lies 0.63 eV higher.", "At a charge of +1, it has 1 S at 1.95 Å, where O had 1 S at 1.42 Å, and lies 0.4 Å off the site. At a charge of −1, it has 1 S at 2.05 Å, where O had 1 S at 1.42 Å, and lies 1.6 Å off the site, and 5 O atoms have moved 0.6 to 0.8 Å away from the defect's site.", "The levels on the other sites are only for information, and are from r²SCAN's energies in the first supercell, counted from HSE06's valence-band top. On O21 it costs 0.29 eV more in mid-gap, and has (+1/−1) at 3.27 eV. On O13 it costs 0.30 eV more in mid-gap, and has (+1/0) unsettled at 2.36 eV; (0/−1) at 3.18 eV.", "Cl₂ and O₂ are taken as no richer than at 1000 K and 1 bar, and all else is at 0 K. With the Fermi level less than 1.09 eV above the valence-band top, or less than 0.77 eV below the conduction-band bottom, its energy is below zero, so it would form until it had pushed the Fermi level back. The supercell's shape and volume were held, and the strain around this Cl reaches its images, so the formation energies may be too high or too low.", "The remaining notes are on the crystal's structure and ground state.", "The ground state's band edges weren't searched for again with spin–orbit coupling, so its gap with that may be too wide.", "Without spin–orbit coupling, a wide gap in r²SCAN of an oxide of Bi is typically within about 10% of the measured edge of absorption."]}, "run_times": {"this_property": ["Our DFT code, r²SCAN single point, 2 runs (58 atoms): 15 s (16 k-points) and 37 s (60 k-points) on 16 vCPUs (AMD EPYC).", "Our DFT code, r²SCAN single point, 4 runs (116 atoms, 1 k-point): from 34 s to 2.3 min (spin-polarised) on 4 vCPUs (Intel Xeon), summing to 4.6 min.", "Our DFT code, HSE06 single point with band energies (58 atoms, 8 k-points, bands at 4 k-points): 5.1 min on 32 vCPUs (AMD EPYC).", "Our DFT code, r²SCAN single point with band energies (58 atoms, 30 k-points, bands at 4 k-points): 27 s on 16 vCPUs (AMD EPYC).", "Our DFT code, r²SCAN DFPT Γ-point phonons, permittivity and Born charges with their ground state (58 atoms, 16 k-points, further k-points of its own for the field's response): 5.3 min on 16 vCPUs (AMD EPYC).", "pydefect, finite-size charge corrections, 40 runs: 2 to 4 s each on 4 vCPUs, summing to 1.8 min.", "Its runs, timed or not, include those on the perfect crystal, and any on an element, but not those behind its hull of competing phases."]}}